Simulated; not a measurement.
{"property": "hyperfine couplings of a paramagnetic defect, as ESR and ENDOR would see them", "host": "quartz-type GeO₂", "formula": "GeO2", "defect": "F on a site of O next to Hf on a site of Ge", "symbol": "F_O–Hf_Ge", "charge": 0, "spin_S": "1/2", "method": "Every coupling is calculated by DFT, and not measured, in the plane-wave PAW program VASP 6.6.1 (a patched build), with the tensors as in Szász, Hornos, Marsman and Gali (Phys. Rev. B 88, 075202). Each is under its method's name: the screened hybrid HSE06; DD-PBE0, an unscreened hybrid with a share of 1/ε∞ = 0.339 of exact exchange (with ε∞ from r²SCAN in our DFT code); the meta-GGA r²SCAN; or the GGA PBEsol. With less exact exchange a trapped carrier tends to spread further. The cell has 126 sites, on r²SCAN's lattice from our DFT code, with the Γ point alone, a cutoff of 400 eV and the PAW files F, Ge_d_GW, Hf_sv and O. The starting structure and the spin came from an earlier search over sites, shapes and spins, in r²SCAN and HSE06 in our DFT code. HSE06 relaxed it at that spin, aiming at forces under 0.05 eV/Å. Each method was then made self-consistent at that one structure and spin, from HSE06's orbitals. The contact term includes VASP's perturbative term for the core's polarisation at F and O, which VASP finds with a GGA's potential in every method. It leaves out the frozen core's polarisation at Ge and Hf. No quadrupole coupling is given for Hf, as the field gradient there depends too much on the PAW file or on spin–orbit coupling. The calculation is scalar-relativistic, with no spin–orbit coupling, and so has no g shift and no orbital term. It has no vibrations either. Nuclear spins, moments and abundances are from EasySpin's table, after Stone (IAEA INDC(NDS)-0658 and 0650).", "lab_check": "For nuclei other than transition-metal guests' own, the method passed its check against 73 measured couplings of 45 centres: HSE06's median error in a coupling's size was 7%, with 65 within 30%. DD-PBE0's was 7%, r²SCAN's 10% and PBEsol's 19%. HSE06's median error in 16 measured quadrupole couplings' sizes was 8%, and 58 of 71 centres had the point group of their source's model. Signs weren't checked, and many of the measured values were read from abstracts or from others' tables. Another 8 measured centres have no finished calculation.", "known_error": "In tests in HSE06 on a few centres, the largest coupling of the atom with the most spin changed by up to 7% in a cell twice as large (5 centres, in SiC, AlN, Si₃N₄ and HfO₂), by up to 3% with a higher cutoff and finer grids (9 centres), and by under 1% when relaxed further (10). In the first two of those tests, weaker couplings changed by up to 11% and 6%. All of those were at the Γ point. For five more centres in smaller cells of InGaZnO₄, In₂O₃ and ZnO, three of them at a mean-value point, the higher cutoff and finer grids changed none by over 4%. In narrower gaps the spin reaches further, and the errors are larger: for Se⁺ in Si, in PBEsol, 512 sites on a mesh changed the nearest Si's coupling by about 20%, and a weaker one by over a factor of two. Each PAW file was tested on a few small radicals or free ions, against all-electron X2C in PySCF in the same functional, with the coupling's operator by our own code. Each isotope below has VASP's error in a for the worst test with s-like spin, and for the worst with pure p or d spin, whose a comes from polarisation alone, where there was such a test. Those errors are percentages of the all-electron HSE06 value, and a positive one lies on the side away from zero. With p or d spin, much of r²SCAN's and PBEsol's difference from HSE06 in a is this error in the core's treatment, so b and the atoms' spins compare the functionals more fairly. The field gradients weren't tested in that way. Quadrupole couplings of B, Zn, Ga, Ge and In may be somewhat off. Searching 61 defects again, with three times the random moves, found a lower state at 7 of their 183 stable charges (4%).", "definitions": "Couplings are for H = S·A·I, with the state's whole spin S, and include the sign of the isotope's magnetic moment. The isotropic part a is the contact term. The axial part b is half of the dipolar principal value of largest size, so an axial tensor has a + 2b along its axis and a − b across it. At g = 2, 28.0 MHz splits a line by 1 mT. Vzz is the electric field gradient's principal value of largest size, and η is |Vxx − Vyy|/|Vzz|. In the methods other than HSE06, b and Vzz are from the principal values whose axes lie nearest to HSE06's. An atom's spin is the net spin, in electrons, of all the space that is nearer to it than to any other atom, so a vacancy's is shared among its neighbours. The parts by angular momentum are those within its PAW sphere, which misses much of a diffuse orbital and can take in some of a neighbour's. Places are in Å from the defect's middle. They and the axes are in the Cartesian frame of the primitive cell below. A small v is a vacancy.", "notes": ["In the search this charge was never the lowest, at any Fermi level in the gap, so it would be seen only out of equilibrium, as after light or irradiation."], "structure_in_HSE06": {"in_words": "One F lies 0.92 Å from a 2-fold site of O, with 1 Hf at 1.97 Å, 2 Ge at 2.41 to 2.80 Å and 7 O at 2.76 to 3.04 Å. One Hf lies 0.30 Å from a 4-fold site of Ge, with 3 O at 1.90 to 1.93 Å and 1 F at 1.97 Å. Those two atoms are 1.97 Å apart.", "atoms_as_element_x_y_z_spin": ["F -0.80 0.54 -0.18 0.11", "Hf 0.80 -0.54 0.18 0.05", "O -0.01 -2.13 0.83 0.01", "O 1.99 -0.02 1.60 0.00", "O 1.99 -1.02 -1.27 0.03", "Ge 0.36 1.90 -1.80 0.47"]}, "spin_on_all_atoms_by_element": {"HSE06": {"F": 0.11, "Ge": 0.48, "Hf": 0.05, "O": 0.36}, "DD-PBE0": {"F": 0.11, "Ge": 0.49, "Hf": 0.05, "O": 0.35}, "r²SCAN": {"F": 0.11, "Ge": 0.47, "Hf": 0.04, "O": 0.38}, "PBEsol": {"F": 0.11, "Ge": 0.43, "Hf": 0.05, "O": 0.41}}, "isotopes": {"¹⁹F": {"I": "1/2", "γ/2π_MHz/T": 40.078, "natural_abundance_percent": 100.0, "tests_on_radicals": {"with s-like spin": {"all_electron_a_in_HSE06_MHz": 999, "VASP's_error_percent": {"HSE06": -1, "r²SCAN": 7, "PBEsol": 0}}, "with pure p spin": {"all_electron_a_in_HSE06_MHz": 153, "VASP's_error_percent": {"HSE06": 32, "r²SCAN": 205, "PBEsol": 59}}, "VASP's_error_in_b_in_HSE06_percent": 1}}, "¹⁷⁷Hf": {"I": "7/2", "γ/2π_MHz/T": 1.728, "Q_barn": 3.37, "natural_abundance_percent": 18.6, "tests_on_radicals": {"with pure d spin": "none", "with s-like spin": {"all_electron_a_in_HSE06_MHz": 511, "VASP's_error_percent": {"HSE06": 10, "r²SCAN": 10, "PBEsol": 12}}, "VASP's_error_in_b_in_HSE06_percent": -7}}, "⁷³Ge": {"I": "9/2", "γ/2π_MHz/T": -1.49, "Q_barn": -0.19, "natural_abundance_percent": 7.73, "tests_on_radicals": {"with s-like spin": {"all_electron_a_in_HSE06_MHz": -209, "VASP's_error_percent": {"HSE06": -3, "r²SCAN": -4, "PBEsol": 0}}, "with pure p spin": {"all_electron_a_in_HSE06_MHz": -60.2, "VASP's_error_percent": {"HSE06": -12, "r²SCAN": -18, "PBEsol": 1}}, "VASP's_error_in_b_in_HSE06_percent": -1}}, "¹⁷O": {"I": "5/2", "γ/2π_MHz/T": -5.774, "Q_barn": -0.0256, "natural_abundance_percent": 0.038, "tests_on_radicals": {"with s-like spin": {"all_electron_a_in_HSE06_MHz": -275, "VASP's_error_percent": {"HSE06": 3, "r²SCAN": 15, "PBEsol": 6}}, "with pure p spin": {"all_electron_a_in_HSE06_MHz": -58.8, "VASP's_error_percent": {"HSE06": 5, "r²SCAN": 69, "PBEsol": 19}}, "VASP's_error_in_b_in_HSE06_percent": 2}}}, "about_the_shells": "No symmetry was imposed on the runs. The approximate point group has those of the crystal's operations that keep the nearby atoms within 0.07 Å (0.2 Å in a flexible network, if its bonds match), and the main spins and their couplings within 15%, in HSE06 or on a mesh if one was run. Spins and tensors are averaged over it, since the supercell and its k-point often have less symmetry than the defect. Where they split like nuclei by more than that, the group found is too low. A shell is the nuclei of one element that lie about as far from the defect's middle and whose principal values match within about 5% of the largest, by symmetry or by chance. Its values are their mean, and its place, neighbours and axis are those of one of them. Only the defect's own atoms, those with the most spin and the most strongly coupled are given, and none that lies nearly as close to the defect's image in the next cell. The values are for one frozen structure, whose spin can be gathered on fewer atoms than ESR finds. A real centre that hops or tunnels between like distortions shows their average, and one on another of the host's sites may differ.", "approximate_point_group": "C1", "shells": [{"nucleus": "¹⁹F", "count": 1, "role": "the defect's own", "place_Å": "-0.80 0.54 -0.18", "from_the_nearest_atom_with_the_most_spin_Å": 2.41, "neighbours": "1 Hf at 1.97 Å", "spin_on_each_atom": {"HSE06": 0.11, "DD-PBE0": 0.11, "r²SCAN": 0.109, "PBEsol": 0.109}, "spin_in_its_sphere_in_HSE06": {"s": 0.005, "p": 0.073}, "isotropic_a_MHz": {"HSE06": 459, "DD-PBE0": 487, "r²SCAN": 475, "PBEsol": 378}, "core's_part_of_a_in_HSE06_MHz": -108, "axial_b_MHz": {"HSE06": 163, "DD-PBE0": 164, "r²SCAN": 165, "PBEsol": 156}, "principal_values_in_HSE06_MHz": [785, 298, 295], "axis_of_b_in_HSE06": "0.68 0.47 -0.57"}, {"nucleus": "¹⁷⁷Hf", "count": 1, "role": "the defect's own", "place_Å": "0.80 -0.54 0.18", "from_the_nearest_atom_with_the_most_spin_Å": 3.17, "neighbours": "3 O at 1.90 to 1.93 Å and 1 F at 1.97 Å", "spin_on_each_atom": {"HSE06": 0.049, "DD-PBE0": 0.05, "r²SCAN": 0.045, "PBEsol": 0.047}, "spin_in_its_sphere_in_HSE06": {"s": 0.001, "p": 0.003, "d": 0.007}, "isotropic_a_MHz": {"HSE06": 44.8, "DD-PBE0": 43.9, "r²SCAN": 41.9, "PBEsol": 52.9}, "axial_b_MHz": {"HSE06": 4.95, "DD-PBE0": 5.02, "r²SCAN": 4.93, "PBEsol": 4.65}, "principal_values_in_HSE06_MHz": [54.7, 39.9, 39.8], "axis_of_b_in_HSE06": "0.14 0.83 -0.55"}, {"nucleus": "⁷³Ge", "count": 1, "role": "the one with the most spin in HSE06", "place_Å": "0.36 1.90 -1.80", "neighbours": "3 O at 1.75 to 1.77 Å", "spin_on_each_atom": {"HSE06": 0.467, "DD-PBE0": 0.479, "r²SCAN": 0.451, "PBEsol": 0.408}, "spin_in_its_sphere_in_HSE06": {"s": 0.153, "p": 0.155, "d": 0.013}, "isotropic_a_MHz": {"HSE06": -538, "DD-PBE0": -548, "r²SCAN": -532, "PBEsol": -499}, "axial_b_MHz": {"HSE06": -19.1, "DD-PBE0": -20.0, "r²SCAN": -18.1, "PBEsol": -15.4}, "principal_values_in_HSE06_MHz": [-576, -519, -518], "axis_of_b_in_HSE06": "-0.21 0.69 -0.69", "quadrupole_coupling_eQVzz/h_MHz": {"HSE06": 15.8, "DD-PBE0": 16.2, "r²SCAN": 15.7, "PBEsol": 14.8}, "η_in_HSE06": 0.92}, {"nucleus": "¹⁷O", "count": 1, "place_Å": "1.91 2.38 -2.49", "from_the_nearest_atom_with_the_most_spin_Å": 1.77, "neighbours": "2 Ge at 1.74 to 1.77 Å", "spin_on_each_atom": {"HSE06": 0.136, "DD-PBE0": 0.134, "r²SCAN": 0.141, "PBEsol": 0.143}, "spin_in_its_sphere_in_HSE06": {"s": 0.008, "p": 0.113}, "isotropic_a_MHz": {"HSE06": -67.3, "DD-PBE0": -69.2, "r²SCAN": -74.2, "PBEsol": -63.4}, "core's_part_of_a_in_HSE06_MHz": 18.7, "axial_b_MHz": {"HSE06": -23.3, "DD-PBE0": -23.2, "r²SCAN": -24.2, "PBEsol": -23.0}, "principal_values_in_HSE06_MHz": [-114, -44.4, -43.6], "axis_of_b_in_HSE06": "0.45 0.69 -0.56", "quadrupole_coupling_eQVzz/h_MHz": {"HSE06": -6.71, "DD-PBE0": -6.75, "r²SCAN": -6.44, "PBEsol": -6.45}, "η_in_HSE06": 0.75}, {"nucleus": "¹⁷O", "count": 1, "place_Å": "-0.58 1.22 -3.13", "from_the_nearest_atom_with_the_most_spin_Å": 1.77, "neighbours": "2 Ge at 1.74 to 1.77 Å", "spin_on_each_atom": {"HSE06": 0.064, "DD-PBE0": 0.063, "r²SCAN": 0.066, "PBEsol": 0.069}, "spin_in_its_sphere_in_HSE06": {"s": 0.007, "p": 0.049}, "isotropic_a_MHz": {"HSE06": -61.9, "DD-PBE0": -62.1, "r²SCAN": -65.0, "PBEsol": -63.1}, "core's_part_of_a_in_HSE06_MHz": 7.36, "axial_b_MHz": {"HSE06": -10.7, "DD-PBE0": -10.6, "r²SCAN": -10.9, "PBEsol": -10.6}, "principal_values_in_HSE06_MHz": [-83.2, -51.5, -50.9], "axis_of_b_in_HSE06": "0.24 -0.11 0.96", "quadrupole_coupling_eQVzz/h_MHz": {"HSE06": -7.77, "DD-PBE0": -7.81, "r²SCAN": -7.51, "PBEsol": -7.51}, "η_in_HSE06": 0.43}, {"nucleus": "¹⁷O", "count": 1, "place_Å": "-0.39 3.36 -1.19", "from_the_nearest_atom_with_the_most_spin_Å": 1.75, "neighbours": "2 Ge at 1.74 to 1.75 Å", "spin_on_each_atom": {"HSE06": 0.08, "DD-PBE0": 0.078, "r²SCAN": 0.082, "PBEsol": 0.085}, "spin_in_its_sphere_in_HSE06": {"s": 0.004, "p": 0.067}, "isotropic_a_MHz": {"HSE06": -33.3, "DD-PBE0": -34.0, "r²SCAN": -37.3, "PBEsol": -33.1}, "core's_part_of_a_in_HSE06_MHz": 11.3, "axial_b_MHz": {"HSE06": -14.3, "DD-PBE0": -14.2, "r²SCAN": -14.7, "PBEsol": -14.2}, "principal_values_in_HSE06_MHz": [-62.0, -19.4, -18.5], "axis_of_b_in_HSE06": "-0.39 0.88 -0.26", "quadrupole_coupling_eQVzz/h_MHz": {"HSE06": -7.56, "DD-PBE0": -7.6, "r²SCAN": -7.27, "PBEsol": -7.28}, "η_in_HSE06": 0.62}, {"nucleus": "¹⁷O", "count": 1, "place_Å": "1.99 -1.02 -1.27", "from_the_nearest_atom_with_the_most_spin_Å": 3.39, "neighbours": "1 Ge at 1.73 Å and 1 Hf at 1.93 Å", "spin_on_each_atom": {"HSE06": 0.026, "DD-PBE0": 0.027, "r²SCAN": 0.026, "PBEsol": 0.026}, "spin_in_its_sphere_in_HSE06": {"s": 0.002, "p": 0.008}, "isotropic_a_MHz": {"HSE06": -18.6, "DD-PBE0": -18.5, "r²SCAN": -21.1, "PBEsol": -19.8}, "core's_part_of_a_in_HSE06_MHz": 0.99, "axial_b_MHz": {"HSE06": -1.77, "DD-PBE0": -1.83, "r²SCAN": -1.9, "PBEsol": -1.58}, "principal_values_in_HSE06_MHz": [-22.1, -17.0, -16.6], "axis_of_b_in_HSE06": "-0.32 0.83 -0.46", "quadrupole_coupling_eQVzz/h_MHz": {"HSE06": -5.63, "DD-PBE0": -5.65, "r²SCAN": -5.43, "PBEsol": -5.45}, "η_in_HSE06": 0.14}, {"nucleus": "¹⁷O", "count": 1, "place_Å": "2.57 2.46 0.68", "from_the_nearest_atom_with_the_most_spin_Å": 3.37, "neighbours": "2 Ge at 1.74 to 1.75 Å", "spin_on_each_atom": {"HSE06": 0.017, "DD-PBE0": 0.017, "r²SCAN": 0.016, "PBEsol": 0.017}, "spin_in_its_sphere_in_HSE06": {"s": 0.001, "p": 0.004}, "isotropic_a_MHz": {"HSE06": -11.5, "DD-PBE0": -11.2, "r²SCAN": -13.4, "PBEsol": -13.4}, "core's_part_of_a_in_HSE06_MHz": 0.48, "axial_b_MHz": {"HSE06": -1.06, "DD-PBE0": -1.09, "r²SCAN": -1.16, "PBEsol": -0.9}, "principal_values_in_HSE06_MHz": [-13.6, -10.4, -10.4], "axis_of_b_in_HSE06": "0.65 0.43 0.63", "quadrupole_coupling_eQVzz/h_MHz": {"HSE06": -7.21, "DD-PBE0": -7.23, "r²SCAN": -6.95, "PBEsol": -6.98}, "η_in_HSE06": 0.69}], "agreement_between_methods": {"about": "Each is against HSE06. The overlap is 1 − Σ|s − s′|/Σ(|s| + |s′|) over all atoms, and is 1 where their spins are the same. The counts and the mean are over the shells above that have a principal value of 5 MHz or more in HSE06, and the mean is of the changes' sizes, in the principal value whose axis lies nearest to that of HSE06's largest.", "DD-PBE0": {"overlap_of_the_atoms'_spins": 0.99, "shells_with_the_same_sign_of_a": "8 of 8", "same_strongest_shell": true, "mean_change_in_the_largest_principal_value_percent": 1}, "r²SCAN": {"overlap_of_the_atoms'_spins": 0.98, "shells_with_the_same_sign_of_a": "8 of 8", "same_strongest_shell": true, "mean_change_in_the_largest_principal_value_percent": 7}, "PBEsol": {"overlap_of_the_atoms'_spins": 0.94, "shells_with_the_same_sign_of_a": "8 of 8", "same_strongest_shell": true, "mean_change_in_the_largest_principal_value_percent": 7}}, "host_crystal": {"space_group": "P3_121", "primitive_cell_Å": ["4.9873 0.0000 0.0000", "-2.4936 4.3191 0.0000", "0.0000 0.0000 5.6746"], "supercell_matrix": [[0, 1, -2], [2, -1, 0], [-3, -2, 0]], "nearest_image_Å": 12.4}, "run_times": ["a rough start in PBEsol or PBEsol+U, an HSE06 relaxation, and the couplings in HSE06 and then in the three other methods, in VASP (126 atoms): 5,863 s on 16 vCPUs (AMD EPYC)."]}